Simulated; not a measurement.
{"formula": "CaInF5", "space_group": "C2/c", "property": "Bader charges", "method": {"name": "r²SCAN, with Bader's analysis of the density", "program": "our DFT code", "known_error": "In our tests on over 100 crystals, our DFT code's and VASP's mean charges of an element differed by 0.01 e in the median, and by about 0.3 e at most, in perchlorates, where our DFT code's match a calculation with all the electrons."}, "notes": ["A Bader charge is not an oxidation state: in a salt it's usually smaller, and in an alloy it also counts how the atoms share the space.", "Our own script averages the atoms' charges, and gives any maximum of the density on a bond between two like atoms of a non-metal or metalloid to those atoms.", "The remaining notes are on the crystal's structure and ground state.", "The gap of a halide in r²SCAN is typically 25 to 35% too narrow, by our tests."], "values": {"mean_charges_e": {"Ca": 1.72, "In": 2.22, "F": -0.79}, "mean_basin_volumes_Å3": {"Ca": 12.0, "In": 11.3, "F": 17.3}}, "structure": {"cell": {"a": 9.325, "b": 6.735, "c": 7.945, "beta": 115.2}, "sites": [["Ca", "4e", 0, 0.4613, 0.25], ["In", "4a", 0, 0, 0], ["F", "4e", 0, 0.1044, 0.25], ["F", "8f", 0.0122, 0.3052, 0.9661], ["F", "8f", 0.2397, 0.025, 0.6255]], "relaxed_in": "r²SCAN", "starting_structure": "a calculated one, made by putting other elements into a structure from the Materials Project or the Crystallography Open Database and relaxing it with the learned potential PET-OMat"}, "ground_state": {"method": "r²SCAN", "program": "our DFT code", "energy_above_hull_meV_per_atom": 32, "magnetic_order": "none"}, "notes_on_the_results": {"notes": ["The basins leave out 3% of the cell, where the density is under 0.001 electrons per bohr³."]}, "run_times": {"this_property": ["Our DFT code, r²SCAN single point with Bader charges (14 atoms, 192 k-points): 7 s on 16 vCPUs (AMD EPYC)."]}}